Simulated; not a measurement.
{"formula": "Cd0.938Ag0.062S", "space_group": "P6_3mc", "property": "random alloy", "of": {"alloy": "Cd1-xAgxS", "x": 0.062}, "method": {"name": "r²SCAN+rVV10 on a special quasirandom cell of 64 atoms, at 0 K and without the entropy of mixing", "program": "The DFT code, and icet 4.0 for the arrangement", "known_error": "We have no test on such alloys, and in our tests on eight alloys of two metals, the mixing energy missed the measured or fitted one by 17 meV per atom on average, and by 48 in Cu–Au."}, "notes": ["In our tests two codes' mixing energies differed by up to 1.3 meV per atom, which here would be 0.04 eV in the interaction parameter.", "In our tests on metals, r²SCAN made strong magnets' moments 14% too large on average, and gave moments to many that have no magnetic order, which can also shift a mixing energy.", "Without a U, r²SCAN's gap in a compound with moments on an open d shell can be several times too narrow, or missing.", "The cell holds only 2 Ag atoms, so it is a rough stand-in for a random alloy.", "The distances are means over each shared site's 4 nearest atoms.", "The formation energy is relative to fcc Ag, hcp Cd and orthorhombic S₈."], "caution": "Some of these results are doubtful; see the notes after them.", "structure": {"cell": {"a": 4.128, "c": 6.748}, "sites": [[{"Cd": 0.938, "Ag": 0.062}, "2b", "1/3", "2/3", 0], ["S", "2b", "1/3", "2/3", 0.3756]], "relaxed_in": "r²SCAN+rVV10", "starting_structure": "one between the relaxed CdS and AgS, both begun in the structure of CdS, which is a measured one from the Crystallography Open Database"}, "values": {"mixing_energy_meV_per_atom": 13.9, "interaction_parameter_eV_per_shared_site": 0.475, "formation_energy_eV_per_atom": -0.713, "net_spin_moment_μB_per_atom": 0.02, "mean_sizes_of_spin_moments_in_atomic_spheres_μB": {"Ag": 0.13}, "density_g_per_cm3": 4.81, "volume_Å3_per_atom": 24.9, "volume_above_vegards_law_percent": 0.2, "mean_nearest_neighbour_distances_Å": {"Cd–S": 2.53, "Ag–S": 2.5}}, "ground_state": {"method": "r²SCAN+rVV10", "program": "dft", "energy_above_hull_meV_per_atom": 30}, "notes_on_the_results": {"notes": ["The cell has no gap in r²SCAN+rVV10, so HSE06 wasn't run.", "Among measured and predicted phases the hull is of CdS (P6_3mc), Ag2S (P2_1/c) and AgS2 (Pa-3), and lies 16 meV per atom below the end members in this structure, from which the mixing energy is taken.", "The mixing energy takes the end members on the cell's own k-points, and would be 13.9 meV per atom with them on their usual meshes. In our tests on small cells of metals, the k-points left errors of up to 4 meV per atom in the mixing energy.", "Neither end member was found to have moments, and the cell was started with parallel spins on Ag. Another cell, which was started without spin, gave a mixing energy of 14.1 meV per atom, at x = 0.0625. No other start was tried, so a lower state may exist.", "The structure is the supercell's average, in CdS's symmetry, and the atoms lie up to 0.09 Å from its sites. A learned potential took the relaxation's first steps, and DFT finished it."]}, "run_times": {"this_property": ["r²SCAN+rVV10 single point, 2 runs (4 atoms): 6 s (144 k-points, spin-polarised) and 7 s (486 k-points) on 4 vCPUs (AMD EPYC).", "r²SCAN+rVV10 relaxation (4 atoms, 144 k-points, 5 steps): 4 s on 4 vCPUs (AMD EPYC 9R45).", "r²SCAN+rVV10 single point with band energies, 2 runs (4 atoms, 144 k-points): 6 s (bands at 3 k-points) and 7 s (bands at 64 k-points) on 4 vCPUs (AMD EPYC).", "The learned potential PET-MAD, first guess at the structure, which DFT may not use (4 atoms): 11 s on 4 vCPUs (AMD EPYC).", "r²SCAN+rVV10 single point, 11 runs: from 5 s (4 atoms, 405 k-points, light settings) to 17 s (4 atoms, 1,024 k-points) on 4 vCPUs (AMD EPYC), summing to 1.8 min.", "r²SCAN+rVV10 single point, 4 runs: from 7 s (8 atoms, 250 k-points, spin-polarised, light settings) to 7.0 min (64 atoms, 4×4×4 k-mesh, spin-polarised) on 16 vCPUs (AMD EPYC), summing to 9.9 min.", "r²SCAN+rVV10 relaxation (4 atoms, 600 k-points, 5 steps): 11 s on 4 vCPUs (AMD EPYC).", "r²SCAN+rVV10 relaxation, 3 runs: from 14 s (4 atoms, 2,890 k-points, 5 steps) to 5.7 min (64 atoms, 3×3×3 k-mesh, spin-polarised, 5 steps) on 16 vCPUs (AMD EPYC), summing to 9.9 min.", "r²SCAN+rVV10 single point with band energies (4 atoms, 600 k-points, bands at 218 k-points): 13 s on 4 vCPUs (AMD EPYC).", "The learned potential PET-OMat, relaxations of the shaken end members, with the choice of their supercell (64 atoms): 36 s on 4 vCPUs (AMD EPYC).", "icet and the learned potential PET-OMat, search for a special quasirandom structure, and its relaxation to start DFT from (64 atoms): 35 s on 4 vCPUs (AMD EPYC).", "Together these used 5.5 vCPU-hours.", "Its runs, timed or not, include those on its pure end members."]}}